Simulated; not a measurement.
{"formula": "MnPd", "space_group": "P4/mmm", "property": "relaxed structure and ground state", "method": {"name": "RPBE", "program": "dft", "in_general": "The crystal is relaxed with density functional theory in a plane-wave PAW code, using RPBE, a GGA functional, with spin. DFT starts from a learned potential's guess (PET-MAD or PET-OMat) where that lies near the starting structure, and from the starting structure too where the guess goes far. A few collinear magnetic orders are tried wherever a moment survives, and the relaxation keeps the starting symmetry unless such an order lowers it. All this is at 0 K, for perfectly ordered crystals, without zero-point energy, spin–orbit coupling, a Hubbard U or long-range dispersion forces."}, "values": {"volume_Å3_per_atom": 15.16, "density_g_per_cm3": 8.84, "formation_energy_eV_per_atom": -0.377, "band_gap_eV": 0.0, "magnetic_order": "antiferromagnetic", "net_spin_moment_μB_per_formula_unit": 0.0, "largest_atomic_spin_moment_μB": 3.91}, "structure": {"cell": {"a": 2.854, "c": 3.721}, "sites": [["Mn", "1a", 0, 0, 0], ["Pd", "1d", 0.5, 0.5, 0.5]], "relaxed_in": "RPBE", "starting_structure": "a calculated one from the Materials Project", "before_relaxation": {"space_group": "Pm-3m", "cell": {"a": 3.11}, "sites": [["Mn", "1a", 0, 0, 0], ["Pd", "1b", 0.5, 0.5, 0.5]]}}, "measured": ["Measured at an unlisted temperature: a = 2.877 Å and c = 3.585 Å (Philosophical Magazine, Serie 8 16, 1063, 1967; COD 1522067). The relaxed volume is 2.1% larger."], "notes_on_the_results": {"notes": ["Relaxed MnPd: space group P4/mmm, 2 atoms in the primitive cell, 15.16 Å³ per atom, 8.84 g/cm³", "The crystal began in space group Pm-3m with 2 atoms in the primitive cell, and lost some of that symmetry.", "Neighbours: Mn has 8 Pd at 2.75 Å and 4 Mn at 2.85 Å [cuboctahedron]. Pd has 8 Mn at 2.75 Å and 4 Pd at 2.85 Å [cuboctahedron].", "Formation energy: −0.377 eV per atom, from α-Mn (space group I-43m, taken as ferrimagnetic, unlike the real metal) and fcc Pd (space group Fm-3m, ferromagnetic in RPBE, unlike the real metal).", "Magnetism: antiferromagnetic, with no net moment. Spins are opposed in all of the Mn–Mn pairs at 2.85 Å and in none at 3.72 Å. The spins form alternating (110) layers, 2.0 Å apart. The moments within atomic spheres, whose radii are about 0.4 of each atom's shortest bond and so grow with it, are Mn ±3.91 μB.", "This is the lowest state found from eight collinear starts. On the structure relaxed from parallel spins, rougher runs with fewer k-points give the states these energies in meV per Mn, by the share of Mn–Mn pairs that are opposed: all at 3.16 Å and none at 4.47 Å, −50; this order (2/3 at 3.16 Å and 2/3 at 4.47 Å), −32; 2/3 at 3.16 Å and half at 4.47 Å, −32; half at 3.16 Å and half at 4.47 Å, −23; parallel, 0. With each relaxed and with the full k-points, this state lies 223 meV per Mn below parallel spins. The order that is lowest in the list was relaxed too, and ended clearly higher. The list leaves out further states, from −19.1 up.", "This order ends lower than in the list, after a relaxation that strains the crystal by up to 16.4%.", "Band gap (RPBE): none, so it is a metal. Its electrons could fill whole bands, but these overlap the next by at least 1.61 eV. The density of states at the Fermi level, averaged over about 0.1 eV, is 0.14 per eV per atom."]}, "run_times": {"this_calculation": ["RPBE single point, 11 runs (spin-polarised): from 2 s (2 atoms, 500 k-points) to 18 s (8 atoms, 512 k-points, light settings) on 4 vCPUs, summing to 79 s.", "RPBE relaxation, 5 runs (spin-polarised): from 5 s (4 atoms, 588 k-points, 2 steps) to 20 s (4 atoms, 588 k-points, 10 steps) on 4 vCPUs, summing to 59 s.", "RPBE relaxation (4 atoms, 3,528 k-points, spin-polarised, 4 steps): 34 s on 16 vCPUs (Intel Xeon).", "RPBE single point with band energies (4 atoms, 3,528 k-points, bands at 326 k-points, spin-polarised): 21 s on 4 vCPUs (Intel Xeon).", "Together these used 20 vCPU-minutes."]}}